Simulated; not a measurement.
{"formula": "Ni4Cu2Zn3", "space_group": "C2/m", "property": "orbital make-up of the electronic states", "method": {"name": "r²SCAN, with Löwdin's projections of the states", "program": "our DFT code", "known_error": "In our tests on 61 crystals, our DFT code and VASP agreed within 0.05 eV on a centre and 1 point on a share nine times in ten, but another choice of orbitals often changes a share by 10 to 60% of itself, and typically moves a centre by 0.1 eV, or by 0.3 for an early metal's d and 0.7 for a metal's p."}, "notes": ["Our DFT code projects the states on free atoms' orbitals, made orthogonal by Löwdin's method, and our own script averages over energy, so counts and shares are approximate.", "A shell's centre is the mean energy of the middle 80% of its filled states, over all its element's atoms, and its marks are the means around their 10% and 90% points. Its count includes its share of the bonds, so a formally empty shell has one too.", "In our tests against measurement (in arXiv:1505.05245 and arXiv:2007.11150), r²SCAN put the d states of Zn and Cd 1.6 to 3.2 eV too high.", "Energies are from the Fermi level, and states are counted down to −12 eV, or −17 for Zn 3d. A shell may have gaps between its marks, so its centre is a mean and needn't be a level. Weight in a distant band can pull a mark far out, and the centre too.", "Densities of states are of both spins, and are converged to about 5%, except beside narrow peaks and in dips. Those at the Fermi level are averaged over about 0.1 eV, so beside a steep edge they take in its tail.", "The rest of the states lies in shells that aren't named, such as most elements' outer s, or in no orbital, as between the atoms. Most metals' empty p shells aren't projected on, so their neighbours' counts and shares take in part of that weight."], "structure": {"cell": {"a": 7.906, "b": 3.632, "c": 7.525, "beta": 107.71}, "sites": [["Ni", "4i", 0.0009, 0, 0.3328], ["Ni", "4i", 0.3341, 0, 0.1098], ["Cu", "4i", 0.3317, 0, 0.7791], ["Zn", "2a", 0, 0, 0], ["Zn", "4i", 0.3349, 0, 0.4379]], "relaxed_in": "r²SCAN", "starting_structure": "a calculated one from the Alexandria database"}, "values": {"filled_shells": {"Ni 3d": {"electrons_per_atom": 9.0, "centre_eV": -1.56, "lower_mark_eV": -3.4, "upper_mark_eV": -0.5}, "Cu 3d": {"electrons_per_atom": 9.8, "centre_eV": -3.17, "lower_mark_eV": -4.2, "upper_mark_eV": -1.5}, "Zn 3d": {"electrons_per_atom": 10.0, "centre_eV": -7.52, "lower_mark_eV": -8.0, "upper_mark_eV": -6.9}}, "states_at_the_fermi_level_per_eV_per_atom": 0.63, "mean_states_per_eV_per_atom_in_ranges_from_the_fermi_level": {"−1.5 to 0 eV": 1.61, "−0.3 to 0 eV": 0.67, "0 to 0.3 eV": 0.51, "0 to 1.5 eV": 0.34}, "shares_at_the_fermi_level_percent": {"Ni 3d": 63, "Cu 3d": 6, "Zn 3d": 1, "the rest": 31}, "states_at_the_fermi_level_per_eV_per_atom_of_its_element": {"Ni 3d": 0.89, "Cu 3d": 0.16, "Zn 3d": 0.018}}, "ground_state": {"method": "r²SCAN", "program": "our DFT code", "energy_above_hull_meV_per_atom": 64, "magnetic_order": "none"}, "notes_on_the_results": {"notes": ["Within 1.5 eV of the Fermi level the density of states, per eV and atom and averaged over about 0.1 eV, is highest (2.28) at −0.90 eV. It stays above half of that from −2.43 to −0.38 eV, which reaches beyond those 1.5 eV. Within 1.5 eV of the Fermi level it is lowest (0.28) at +1.25 eV."]}, "run_times": {"this_property": ["Our DFT code, r²SCAN single point with density of states (9 atoms, 605 k-points, 3,600-point k-mesh for the density of states): 47 s on 16 vCPUs (AMD EPYC)."]}}